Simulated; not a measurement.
{"formula": "Rb4ThMo4O16", "space_group": "C2/c", "property": "point defect", "of": {"defect": "Y on Th's site"}, "method": {"name": "r²SCAN supercell at one k-point, searched from several starting structures in PBEsol, relaxed in VASP, given its energies by single points in our DFT code, corrected for its size, and set against HSE06's band edges", "program": "VASP 6.6.1 for the supercells' structures, with our DFT code for their energies, our DFT code for the band edges and the permittivity, and pydefect 0.10.1 for the correction", "known_error": "Twenty-four acceptors' levels were 0.26 eV from measured ones on average, and mostly too deep, and localised holes were up to 0.8 eV too deep; formation energies were 0.5 eV off for Schottky and Frenkel pairs, nearly all in halides, and a like calculation of neutral oxygen vacancies was 0.8 eV off. All those tests but the oxygen vacancies' had VASP's energies for the supercells, and not our DFT code's. The cells weren't relaxed again in our DFT code, which would usually change the energies only slightly. A capture's relaxation and emission peak are more sensitive to that."}, "notes": ["Charges from +1 to −1 were calculated, in a supercell of 100 atoms whose images lie 12.8 Å apart. There, at one mean-value k-point, away from Γ, VASP relaxed ten defect structures with PBEsol, and then, with r²SCAN, the best at each charge that the defect held. A relaxation stops, often at its first step in the second functional, once it is predicted to gain under 4 meV more in the first or 8 meV in the second, and that gain is counted. One that runs out of steps may have up to 50 meV left. The size correction (after Kumagai and Oba) uses a static permittivity of 7.3 to 10.3 by axis.", "The remaining notes are on the crystal's structure and ground state.", "In a wide-gap oxide of Ti, V, Nb, Ta, Mo or W, the gap in r²SCAN is typically 0 to 15% below the measured edge of absorption, by our tests."], "caution": "Some of these results are doubtful; see the notes after them.", "structure": {"cell": {"a": 26.921, "b": 6.39, "c": 11.408, "beta": 114.05}, "sites": [["Rb", "8f", 0.1106, 0.2483, 0.2058], ["Rb", "8f", 0.2253, 0.2523, 0.6494], ["Th", "4e", 0, 0.7475, 0.25], ["Mo", "8f", 0.0509, 0.2453, 0.474], ["Mo", "8f", 0.1637, 0.2176, 0.9182], ["O", "8f", 0.0027, 0.0535, 0.381], ["O", "8f", 0.0318, 0.362, 0.5919], ["O", "8f", 0.0554, 0.4408, 0.3678], ["O", "8f", 0.0911, 0.1583, 0.8393], ["O", "8f", 0.114, 0.1328, 0.5546], ["O", "8f", 0.1806, 0.4221, 0.8389], ["O", "8f", 0.1834, 0.2852, 0.0804], ["O", "8f", 0.1976, 0.01, 0.4051]], "relaxed_in": "r²SCAN", "starting_structure": "a measured one from the Crystallography Open Database"}, "values": {"host_band_gap_eV": 5.15, "stable_charges": null, "transition_levels": [{"charges": "+1/0", "above_valence_band_eV": null, "below_conduction_band_eV": null}, {"charges": "0/-1", "above_valence_band_eV": null, "below_conduction_band_eV": null}], "formation_energy_with_fermi_level_at_valence_band_top_eV": {"+1": null, "0": 1.69, "-1": 3.1}, "formation_energy_with_fermi_level_in_mid_gap_eV": 0.53, "growth_for_these_energies": {"favours_the_defect": "most", "chemical_potentials_from_elements_at_0_K_eV": {"Y": -9.1, "Th": -10.82}, "in_equilibrium_with": ["O₂ gas at 1000 K and 1 bar", "solid Rb₈ThMo₆O₂₄ from the Materials Project", "solid Rb₂Mo₂O₇ from the Materials Project", "solid RbYMo₂O₈ from the Materials Project"]}, "unpaired_electrons": {"+1": null, "0": 1, "-1": 0}, "capture_of_a_carrier": {"charge_before": 0, "captures": "electron", "zero_phonon_line_eV": 3.73, "relaxation_energy_eV": 1.36, "mean_phonon_energy_meV": 52, "huang_rhys_factor": null, "classical_barrier_to_nonradiative_capture_eV": 1.04, "emission_peak_if_radiative_eV": 2.37, "emission_width_at_300_K_eV": 0.72}}, "ground_state": {"method": "r²SCAN", "program": "our DFT code", "energy_above_hull_meV_per_atom": 0, "magnetic_order": "none"}, "notes_on_the_results": {"notes": ["Aligned by the mean electrostatic potential, HSE06's valence-band top lies 0.71 eV below r²SCAN's, and its conduction-band bottom 0.37 eV above r²SCAN's, whose gap is 4.06 eV with the supercell's settings. These values leave out spin–orbit coupling, which hardly changes the ground state's gap. Unless it is said below, a deep level stays put while those edges move, so its depth changes by that edge's shift.", "The formation energies and levels are from single points in our DFT code with r²SCAN, at the same k-point, on the structures that VASP relaxed: the perfect cell's and the defect's at charges of +1, 0 and −1, and also as the trapped hole distorts it. The elements' energies are our DFT code's too, as the chemical potentials are. The structures, the spins, the orbitals that decide which states count and the relaxation that follows a capture are VASP's. So are r²SCAN's own gap and band edges above, and the energy by which the perfect crystal traps a carrier, which therefore compares only roughly with the energies here.", "The level (+1/0) isn't settled, since if the localised hole comes out too deep, it comes out too near the valence band. At the level (0/−1) the hole is localised on a single O (one with 1 Mo, 1 Rb and 1 Y neighbours). Its energy is taken from the orbital that it empties, in the distorted cell with that orbital filled, since r²SCAN would spread it out, and moves with the valence-band top from r²SCAN to HSE06.", "At a charge of −1, it has 8 O at 2.28 to 2.48 Å, where Th had 8 O at 2.32 to 2.50 Å. At a charge of +1, it has 8 O at 2.20 to 2.48 Å, where Th had 8 O at 2.32 to 2.50 Å, and lies 0.3 Å off the site, and 2 O atoms have moved 0.9 Å off their sites, and two O have formed a bond of 1.50 Å. At a charge of 0 the defect has the localised hole. 65% of its orbital is on one O, with 22% in all on two more O nearby. The first O's bond to Mo, of 1.80 Å, lengthens by 0.11 Å, its bond to Y, of 2.28 Å, lengthens by 0.15 Å, and its bond to Rb, of 3.15 Å, lengthens by 0.03 Å. Farther out, one O at 2.95 Å moves most, by 0.52 Å inwards.", "At a charge of 0 the defect can capture an electron from the conduction-band bottom, which frees 3.73 eV. The atoms then move, by 7.1 amu^½ Å in mass-weighted distance, and give 1.36 eV to phonons, so the emission peaks at 2.37 eV. Of that relaxation, 0.33 eV is the correction for the cell's size, mostly for the ions' polarisation beyond it. The motion and its forces are only those within the cell. By the forces that set off that motion, the phonons' mean energy is 52 meV, and so the Huang–Rhys factor is 26. That makes the band 0.63 eV wide at half its height in the cold, and 0.72 eV at 300 K. The two states' parabolas cross 1.0 eV up, which is the classical barrier to capture without light. Any error in HSE06's gap passes into these energies. Stiff modes rule the phonons' mean energy, and far softer ones the atoms' motion, so that Huang–Rhys factor can't be trusted. The electron is taken from its band's edge, though by this method it first traps itself in this crystal, by 1.05 eV, which would lower the zero-phonon line by as much. In our tests in GaN, this method's emission peaks were 0.15 to 0.9 eV too low.", "By this method a hole also traps itself in the perfect crystal, by 0.89 eV, so no more than the rest of its depth binds it to the defect.", "O₂ is taken as no richer than at 1000 K and 1 bar, and all else is at 0 K. With the Fermi level less than 2.04 eV below the conduction-band bottom its energy is below zero, so it would form until it had pushed the Fermi level back.", "The charge 0 is stable by only 0.27 eV, which is within this method's error, so it may not be stable at all. This Y has no valence electron left to give once the defect's charge is −1, so at +1 the further holes are on the host's atoms. Only the nearest neighbours are listed, so longer bonds may be left out. Where Y has a partly filled d shell, its levels are less sure, since r²SCAN misplaces such a shell. In such a compound of Mo, HSE06's gap may be too wide as well as too narrow, and the levels' depths err with it. The edges' error also passes into the formation energies of charged states, and of those with a shallow or localised carrier.", "With two or more holes, this defect may have a lower structure than the search found, since two O atoms can then bond, and not every pair was tried. So the values that this is likeliest to change aren't given, and the others are for the structures that were found."]}, "run_times": {"this_property": ["Our DFT code, r²SCAN single point (50 atoms, 15 k-points): 12 s on 16 vCPUs (AMD EPYC).", "Our DFT code, HSE06 single point with band energies (50 atoms, 9 k-points, bands at 4 k-points): 6.1 min on 32 vCPUs (AMD EPYC).", "Our DFT code, r²SCAN single point with band energies (50 atoms, 36 k-points, bands at 4 k-points): 22 s on 16 vCPUs (AMD EPYC).", "Our DFT code, r²SCAN DFPT Γ-point phonons, permittivity and Born charges with their ground state (50 atoms, 15 k-points, further k-points of its own for the field's response): 4.4 min on 16 vCPUs (AMD EPYC).", "pydefect, finite-size charge corrections, 19 runs: 2 to 6 s each on 4 vCPUs, summing to 47 s.", "Our DFT code, r²SCAN single point, 5 runs (100 atoms, 1 k-point): from 41 s (charged cell) to 2.9 min (spin-polarised) on 4 vCPUs (Intel Xeon), summing to 6.7 min.", "Our DFT code, r²SCAN single point with band energies (50 atoms, 36 k-points, bands at 12 k-points): 97 s on 4 vCPUs (Intel Xeon).", "Its runs, timed or not, include those on the perfect crystal, and any on an element, but not those behind its hull of competing phases."]}}